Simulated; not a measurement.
{"formula": "Ga2ZrI6", "space_group": "R-3", "property": "effective masses", "method": {"name": "r²SCAN+rVV10 without spin–orbit coupling or phonons, as the bare bands' conductivity masses, averaged over each edge's carriers at 300 K", "program": "The DFT code and BoltzTraP2 26.3.1"}, "notes": ["A carrier's mass is the harmonic mean over directions.", "The distance to the next band is the least at one k-point, among the states within 0.1 eV of the edge.", "Spin–orbit coupling on its heavy atoms can change the masses markedly.", "Coordinates of k are in the reciprocal axes of the conventional cell.", "The remaining notes are on the crystal's structure and ground state.", "The gap of a halide in r²SCAN+rVV10 is typically 25 to 35% too narrow, by our tests."], "caution": "Some of these results are doubtful; see the notes after them.", "values": {"electron_mass_mₑ": 4.4, "electron_masses_by_direction_mₑ": {"in the ab plane": 4.4, "along c": 4.4}, "electron_density_of_states_mass_mₑ": 11, "effective_density_of_conduction_states_at_300_K_per_cm3": 8.9e+20, "conduction_bottom_at": "zone-boundary point k = (0, 0.5, 1)", "distance_to_the_next_conduction_band_eV": 0.0, "hole_mass_mₑ": 0.52, "hole_masses_by_direction_mₑ": {"in the ab plane": 0.38, "along c": 1.9}, "hole_density_of_states_mass_mₑ": 0.68, "effective_density_of_valence_states_at_300_K_per_cm3": 1.4e+19, "valence_top_at": "Γ", "distance_to_the_next_valence_band_eV": 0.88}, "structure": {"cell": {"a": 7.708, "c": 19.737}, "sites": [["Ga", "6c", 0, 0, 0.3272], ["Zr", "3a", 0, 0, 0], ["I", "18f", -0.0179, 0.2943, 0.9157]], "relaxed_in": "r²SCAN+rVV10", "starting_structure": "a calculated one, made by putting other elements into a structure from the Materials Project or the Crystallography Open Database and relaxing it with the learned potential PET-OMat"}, "ground_state": {"method": "r²SCAN+rVV10", "program": "dft", "energy_above_hull_meV_per_atom": 12, "magnetic_order": "none"}, "notes_on_the_results": {"on_the_method": {"known_error": "We have no test on bands as narrow as its electrons', whose masses depend strongly on the functional, and whose real carriers often hop as small polarons, while in our tests the holes' masses of nine semiconductors were 13% off HSE06's."}}, "run_times": {"this_property": ["r²SCAN+rVV10 single point with band energies, 2 runs (9 atoms, 3×3×3 k-mesh): 16 s (bands at 7 k-points) and 22 s (bands at 30 k-points) on 4 vCPUs (Intel Xeon).", "r²SCAN+rVV10 single point with band energies, 4 runs (9 atoms, 3×3×3 k-mesh): from 10 s (bands at 224 k-points) to 34 s (bands at 320 k-points) on 16 vCPUs, summing to 68 s.", "BoltzTraP2, band interpolation and Boltzmann transport (9 atoms, 4 bands, 491 irreducible k-points): 16 s on 4 vCPUs (Intel Xeon).", "Together these used 22 vCPU-minutes."]}}